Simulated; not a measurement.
{"formula": "Na3ZnF6", "space_group": "P2_1/c", "property": "effective masses", "method": {"name": "r²SCAN without spin–orbit coupling or phonons, as the bare bands' conductivity masses, averaged over each edge's carriers at 300 K", "program": "The DFT code and BoltzTraP2 26.3.1", "known_error": "Our tests don't cover masses that fail their checks, or that are from a gap under 0.1 eV."}, "notes": ["Carrier masses, by BoltzTraP2 on the DFT code's bands in r²SCAN without spin–orbit coupling, whose gap is 0.07 eV. They are averaged over the carriers in all of a band edge's valleys at 300 K, with one relaxation time. Below, k is in the reciprocal axes of the conventional cell. The figures in these notes are only a guide, and aren't given as values.", "Values are capped at 50 mₑ. A heavier mass is only rough, and the interpolation's noise can make it far too light.", "The remaining notes are on the crystal's structure and ground state.", "r²SCAN can choose the wrong magnetic order, or give one to a crystal that really has none."], "caution": "Some of these results are doubtful; see the notes after them.", "values": {"electron_mass_mₑ": null, "hole_mass_mₑ": null}, "structure": {"cell": {"a": 5.389, "b": 5.756, "c": 9.538, "beta": 124.43}, "sites": [["Na", "2a", 0, 0, 0], ["Na", "4e", 0.2261, 0.0681, 0.7492], ["Zn", "2d", 0.5, 0, 0.5], ["F", "4e", 0.1667, 0.1741, 0.4479], ["F", "4e", 0.2445, 0.7149, 0.422], ["F", "4e", 0.3966, 0.0576, 0.2718]], "relaxed_in": "r²SCAN", "starting_structure": "a calculated one from the Alexandria database"}, "ground_state": {"method": "r²SCAN", "program": "dft", "energy_above_hull_meV_per_atom": 0, "magnetic_order": "ferromagnetic", "kind_of_order_is_decided_in_this_method": false}, "notes_on_the_results": {"notes": ["Electrons, whose edge lies at a point near k = (0.44, 0.4, −0.94): 24.5 mₑ along b, 120 at 14° from [10−1] and 340 at 22° from the normal to the ab plane, with a harmonic mean of 58. Their density-of-states mass, that of one band with both spins which would hold as many carriers as all their valleys do, is 23.5 mₑ. At the edge's own wavevector, the next band of its spin lies 0.01 eV higher. Among the states within 0.1 eV of the edge, that vertical distance falls to zero. The other spin's edge lies about 6.62 eV higher.", "Holes, whose edge lies at Γ: 14.4 mₑ at 20° from the normal to the ab plane, 17.6 along b and 55 at 20° from a, with a harmonic mean of 20.8. Their density-of-states mass, that of one band with both spins which would hold as many carriers as all their valleys do, is 11.4 mₑ. At the edge's own wavevector, the next band of its spin lies 0.13 eV lower. Among the states within 0.1 eV of the edge, that vertical distance falls to zero. The other spin's edge lies about 0.40 eV lower.", "With a gap under 0.1 eV the masses are unsure, since a slight error in the levels could close it, or change a light mass greatly.", "The remaining notes are on the crystal's structure and ground state.", "The magnetic order is undecided, since the lowest states are too close to rank with confidence.", "In r²SCAN, a gap as narrow as this crystal's is often half the real one, or less."]}, "run_times": {"this_property": ["r²SCAN single point with band energies, 5 runs (20 atoms, 448 k-points, spin-polarised): from 34 s (bands at 225 k-points) to 2.1 min (bands at 320 k-points) on 16 vCPUs, summing to 6.1 min.", "BoltzTraP2, band interpolation and Boltzmann transport (20 atoms, 6 bands, 252 irreducible k-points): 4 s on 4 vCPUs (AMD EPYC).", "Together these used 98 vCPU-minutes."]}}